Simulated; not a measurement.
{"formula": "YbTl", "space_group": "Pm-3m", "property": "Bader charges", "method": {"name": "r²SCAN, with Bader's analysis of the density", "program": "our DFT code", "known_error": "In our tests on over 100 crystals, our DFT code's and VASP's mean charges of an element differed by 0.01 e in the median, and by about 0.3 e at most, in perchlorates, where our DFT code's match a calculation with all the electrons."}, "notes": ["A Bader charge is not an oxidation state: in a salt it's usually smaller, and in an alloy it also counts how the atoms share the space.", "Our own script averages the atoms' charges, and gives any maximum of the density on a bond between two like atoms of a non-metal or metalloid to those atoms.", "Electrons between the atoms, as in an electride, count as an atom's unless the density has a maximum there.", "The values leave out spin–orbit coupling.", "The remaining notes are on the crystal's structure and ground state.", "r²SCAN binds trivalent Yb too weakly, by about 0.6 eV for each Yb atom beyond its usual error, and divalent YbCl₂ by 0.4, in our tests against measurement. It also puts Yb's filled 4f levels too high, which narrows the gap of a compound of divalent Yb or closes it."], "caution": "The crystal's structure or ground state is in some doubt; see the notes after the results.", "structure": {"cell": {"a": 3.8}, "sites": [["Yb", "1a", 0, 0, 0], ["Tl", "1b", 0.5, 0.5, 0.5]], "relaxed_in": "r²SCAN", "starting_structure": "a measured one from the Crystallography Open Database"}, "values": {"mean_charges_e": {"Yb": 1.27, "Tl": -1.27}, "mean_basin_volumes_Å3": {"Yb": 18.8, "Tl": 36.0}}, "ground_state": {"method": "r²SCAN", "program": "our DFT code", "energy_above_hull_meV_per_atom": 0, "magnetic_order": "none"}, "notes_on_the_results": {"notes": ["The remaining notes are on the crystal's structure and ground state.", "Spin–orbit coupling takes the ground state's density of states at the Fermi level from 0.71 to 1.44 per eV per atom. So large a change may come from a sharp peak, and is then unreliable."]}, "run_times": {"this_property": ["Our DFT code, r²SCAN single point with Bader charges (2 atoms, 4,000 k-points): 7 s on 4 vCPUs (AMD EPYC)."]}}